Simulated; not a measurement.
{"formula": "CdSc2Se4", "space_group": "Fd-3m", "property": "orbital make-up of the electronic states", "method": {"name": "r²SCAN+rVV10, with Löwdin's projections of the states", "program": "our DFT code", "known_error": "In our tests on 61 crystals, our DFT code and VASP agreed within 0.05 eV on a centre and 1 point on a share nine times in ten, but another choice of orbitals often changes a share by 10 to 60% of itself, and typically moves a centre by 0.1 eV, or by 0.3 for an early metal's d and 0.7 for a metal's p."}, "notes": ["Our DFT code projects the states on free atoms' orbitals, made orthogonal by Löwdin's method, and our own script averages over energy, so counts and shares are approximate.", "A shell's centre is the mean energy of the middle 80% of its filled states, over all its element's atoms, and its marks are the means around their 10% and 90% points. Its count includes its share of the bonds, so a formally empty shell has one too.", "In our tests against measurement (in arXiv:1505.05245 and arXiv:2007.11150), r²SCAN put the d states of Zn and Cd 1.6 to 3.2 eV too high.", "Energies are from the valence-band top, and states are counted down to −17 eV. A shell may have gaps between its marks, so its centre is a mean and needn't be a level. Weight in a distant band can pull a mark far out, and the centre too.", "The shares of the highest filled and the lowest empty state are means over any states that are degenerate with them. Those within 0.3 eV can differ, since a flatter band nearby can outweigh that state.", "The rest of the states lies in shells that aren't named, such as most elements' outer s, or in no orbital, as between the atoms. Most metals' empty p shells aren't projected on, so their neighbours' counts and shares take in part of that weight.", "The d shell of Sc is wide enough to take in part of the neighbours' states, so its weight in the filled states can be too high.", "These states are calculated without spin–orbit coupling, which would split Se 4p."], "caution": "The crystal's structure or ground state is in some doubt; see the notes after the results.", "structure": {"origin_choice": 2, "cell": {"a": 11.229}, "sites": [["Cd", "8a", 0.125, 0.125, 0.125], ["Sc", "16d", 0.5, 0.5, 0.5], ["Se", "32e", 0.2596, 0.2596, 0.2596]], "relaxed_in": "r²SCAN+rVV10", "starting_structure": "a calculated one from the Materials Project"}, "values": {"filled_shells": {"Cd 4d": {"electrons_per_atom": 10.0, "centre_eV": -8.18, "lower_mark_eV": -8.3, "upper_mark_eV": -8.1}, "Sc 3d": {"electrons_per_atom": 1.6, "centre_eV": null, "lower_mark_eV": null, "upper_mark_eV": -1.2}, "Se 4p": {"electrons_per_atom": 4.9, "centre_eV": -2.17, "lower_mark_eV": -3.9, "upper_mark_eV": -0.9}}, "shares_within_0.3_eV_of_the_valence_band_top_percent": {"Se 4p": 93, "Sc 3d": 4, "Cd 4d": 1, "the rest": 2}, "shares_within_0.3_eV_of_the_conduction_band_bottom_percent": {"Sc 3d": 61, "Se 4p": 6, "the rest": 33}, "shares_of_the_highest_filled_state_percent": {"Se 4p": 97, "Cd 4d": 1, "the rest": 1}, "shares_of_the_lowest_empty_state_percent": {"Sc 3d": 61, "the rest": 39}}, "ground_state": {"method": "r²SCAN+rVV10", "program": "our DFT code", "energy_above_hull_meV_per_atom": 0, "magnetic_order": "none"}, "notes_on_the_results": {"notes": ["Part of Sc 3d lies far down, among the s bands, which pull its lower mark down to −8.6 eV, and can pull its centre too, which comes out at −2.41 eV, so neither is given as a value.", "The remaining notes are on the crystal's structure and ground state.", "At its size, the gap in r²SCAN+rVV10 is typically 20 to 40% too narrow, by our tests, and can be under half the real one."]}, "run_times": {"this_property": ["Our DFT code, r²SCAN+rVV10 single point with density of states (14 atoms, 5×5×5 k-mesh, 9×9×9 k-mesh for the density of states): 18 s on 16 vCPUs (AMD EPYC)."]}}